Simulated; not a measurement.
{"material": "amorphous SiO₂/largely crystalline HfO₂ with an oxide layer of 50% Nd and 50% U, at 3.6×10¹⁴ cations/cm²", "family": "thinner and thicker dipole layers between amorphous silica and largely crystalline hafnia", "design": {"dopant": "U", "codopant": "Nd", "share": 50, "cations": 4}, "added_cations_1e14_per_cm2": {"Nd": 1.81, "U": 1.81}, "method": "Learned potentials made this structure. NEP89 quenched the two films, and PET-MAD relaxed them, and then, with every mass set to 25 u, melted the middle of the stack at 5000 K, held it at 3200 K for 4.5 ps, cooled it to 1400 K in 9 ps and then to 100 K, and relaxed it. r²SCAN in our DFT code at 500 eV (PAW, Γ point, dipole correction) then relaxed it for up to 12 steps, towards 0.12 eV/Å. Atoms tagged 0 stayed where the potentials put them, and those tagged 2 moved as one body. The undoped stacks' and crystalline oxides' values were calculated beforehand in our DFT code, with the same PAW files. A threshold shift is the vacuum step of a blank, which is the same stack with a layer of HfO₂, less this stack's. The learned potential is poor for open 4f shells, so it melted La in place of Nd, and only the DFT relaxation tells the two apart. There Nd is trivalent, with its 4f electrons held in the core, so their levels are left out of the gap. The blank's layer has as many cations as this one. What HSE06 adds to the blank is taken from a blank with eight. No cell was tested for whether bonds still join the silica to the hafnia.", "check_against_measurements": "At this dose the method failed its check. With La, Al and Y, mean shifts from the blank were 0.165 V off, where predicting no shift gives 0.166, though the three came out in the measured order. From the stack with no layer, which wasn't the check's zero, they were 0.05 V off. The measured values were interpolated or scaled from other doses, and the other elements and quantities are unchecked at this one. No measured shift was compared for Nd. No measured shift was compared for U.", "limits": "There is no silicon channel, gate metal or fixed charge, and the layer was put at the interface by hand. The potentials have no explicit long-range electrostatics. PET-MAD's energies favour large dipoles more than r²SCAN's do, so it probably exaggerates differences between layers. The slab's free faces can set its gap. The melt's height is fixed by an assumed volume for each oxide, which the added thickness mostly repeats.", "note": "This is one small glass. Its step scatters from glass to glass by 0.6 to 1.2 V, depending on the layer, so only the mean of many is a prediction. A state's shares are as our DFT code divides it among the atoms, and another division would give other shares.", "caution": "Some of these results are doubtful; see the notes after them.", "zero_of_the_shifts": "The blank only adds HfO₂ to HfO₂, which should shift nothing, yet its vacuum step lies 0.21 ± 0.05 V from that of the stack with no layer, for an unknown cause. So the zero of these shifts is unsure by about that much, and those from the blank were mostly more negative than the measured ones.", "threshold_shift_of_all_cells_V": {"mean": -0.228, "standard_error": 0.063, "cells": 125, "mean_from_the_stack_with_no_layer": -0.016}, "r2SCAN": {"vacuum_step_hafnia_less_silica_eV": -0.621, "slab_gap_eV": 1.655, "highest_filled_state_shares": {"Si": 0.0, "O": 0.95, "Hf": 0.05, "Nd": 0.0, "U": 0.0}, "lowest_empty_state_shares": {"Si": 0.0, "O": 0.09, "Hf": 0.0, "Nd": 0.0, "U": 0.91}, "threshold_shift_V": -0.725, "largest_force_left_eV_per_angstrom": 0.1, "dopants": {"Nd": {"effective_coordination_number": 4.92, "oxygen_bond_angstrom": 2.393, "share_of_its_oxygens_on_Si": 0.78, "share_of_its_oxygens_on_Hf": 0.67}, "U": {"effective_coordination_number": 3.48, "oxygen_bond_angstrom": 1.924, "share_of_its_oxygens_on_Si": 0.5, "share_of_its_oxygens_on_Hf": 0.25}}, "Si_O_Si_bridges": 40, "oxygens_on_one_Si": 17, "O_O_bonds": 0}, "structure_from_the_learned_potentials": {"cell_angstrom": [10.5, 10.5, 28.0], "elements": "Si O Si O O Si Si O Si O O O O Si O Si O O O O Si O Si O O Si Si Si O O O O Si O O Si O O O Si O O O Si O Si O O O O O O O Si Si O O O O O O O Si Si Si O Si O O Si O O Hf Hf Hf Hf Hf O O O Hf Hf O Hf Hf O O O O O O Hf O O O O O O Hf Hf O Hf O O O O O O Hf O O O Hf O Hf O Hf Hf O O O O O Hf O Hf O O O O O Hf Hf O Hf Hf O O O O O O O O Nd O O O O Nd U O O U O O O", "tags": "1111001010010000000001011110000101010010101000101011001100011111111100112221222221112211211212121111121211121212221211212212121212211221211121221111111111111", "positions_angstrom": [[7.099, 4.775, 8.926], [9.561, 1.212, 12.61], [10.128, 7.98, 11.394], [9.335, 9.305, 11.903], [0.617, 8.298, 5.614], [5.634, 7.336, 8.295], [7.302, 5.68, 15.787], [6.863, 6.361, 8.745], [1.489, 6.722, 13.546], [8.092, 10.269, 7.691], [0.619, 5.64, 5.75], [5.095, 8.033, 9.627], [3.835, 1.949, 5.124], [0.667, 4.243, 6.58], [4.625, 6.351, 7.469], [8.202, 0.136, 6.096], [4.425, 3.103, 7.366], [7.179, 9.641, 5.284], [0.771, 4.534, 8.179], [8.822, 2.155, 8.325], [4.677, 1.736, 8.204], [5.78, 4.1, 9.526], [8.435, 2.931, 6.958], [2.558, 8.768, 9.425], [7.883, 6.935, 14.843], [3.06, 5.531, 11.406], [5.01, 3.228, 10.629], [1.352, 7.004, 6.21], [7.817, 1.752, 5.973], [5.42, 7.312, 5.123], [9.778, 3.491, 6.258], [3.516, 7.062, 11.325], [3.579, 0.453, 5.767], [8.545, 5.702, 16.835], [2.006, 3.444, 6.148], [3.763, 8.443, 10.473], [9.753, 10.49, 5.616], [1.272, 7.04, 7.844], [2.094, 5.38, 12.719], [5.799, 8.831, 5.689], [4.145, 9.621, 11.463], [2.869, 7.014, 5.662], [1.319, 2.655, 14.318], [7.788, 0.97, 8.739], [6.238, 1.427, 8.528], [0.658, 9.84, 6.112], [8.3, 4.583, 9.962], [2.009, 0.063, 5.558], [8.854, 6.949, 11.661], [0.725, 9.852, 7.721], [8.136, 0.588, 10.282], [0.231, 6.24, 14.401], [3.978, 0.544, 7.345], [3.627, 3.347, 5.97], [2.918, 2.883, 14.854], [0.029, 8.294, 9.848], [5.976, 8.555, 7.282], [4.214, 4.76, 5.371], [7.401, 4.099, 7.481], [4.293, 4.468, 11.546], [9.497, 4.115, 12.439], [4.154, 2.13, 9.743], [8.782, 5.268, 11.383], [0.793, 4.595, 9.748], [8.49, 0.206, 11.847], [2.334, 5.011, 10.08], [1.135, 8.503, 8.69], [7.226, 5.264, 12.18], [4.566, 9.791, 5.206], [4.319, 6.324, 5.866], [7.105, 10.351, 12.62], [10.398, 5.582, 10.637], [6.785, 4.364, 21.345], [9.372, 2.611, 22.444], [4.122, 9.613, 22.437], [2.291, 4.616, 17.485], [9.375, 9.611, 22.441], [8.226, 0.864, 22.869], [5.376, 6.112, 20.861], [2.654, 6.113, 21.056], [1.538, 4.364, 21.348], [5.47, 6.133, 18.593], [0.713, 5.956, 17.1], [10.356, 2.688, 18.848], [9.372, 6.11, 22.443], [5.416, 4.367, 22.82], [1.206, 7.876, 19.279], [1.219, 4.462, 19.261], [0.166, 7.866, 22.81], [3.619, 5.855, 18.206], [1.184, 10.202, 16.971], [1.539, 7.864, 21.34], [4.488, 8.316, 17.234], [8.224, 4.364, 22.872], [6.863, 9.793, 17.033], [0.165, 4.359, 22.818], [3.56, 3.032, 18.107], [1.092, 2.738, 17.284], [4.438, 7.473, 15.361], [2.547, 1.23, 17.597], [6.681, 0.855, 19.191], [6.788, 7.859, 21.342], [4.222, 2.928, 13.869], [2.652, 2.616, 21.06], [0.451, 3.095, 10.274], [2.628, 7.358, 14.507], [5.199, 6.166, 13.853], [0.127, 2.606, 20.862], [5.399, 2.496, 18.694], [7.906, 6.11, 21.05], [6.447, 7.806, 19.222], [5.373, 2.622, 20.861], [6.789, 0.864, 21.342], [2.651, 9.615, 21.049], [0.249, 9.494, 18.673], [5.415, 0.865, 22.809], [7.788, 0.941, 17.299], [5.54, 9.492, 18.458], [8.226, 7.857, 22.869], [6.532, 2.404, 17.087], [7.901, 2.616, 21.055], [2.975, 7.868, 22.867], [2.905, 4.294, 15.622], [4.122, 2.615, 22.446], [6.998, 4.353, 14.918], [1.536, 0.864, 21.342], [1.375, 0.868, 19.267], [2.975, 0.862, 22.868], [9.603, 7.987, 17.863], [0.124, 9.615, 20.856], [5.416, 7.864, 22.813], [9.754, 7.11, 15.891], [5.813, 4.334, 13.326], [2.975, 4.367, 22.877], [4.124, 6.114, 22.446], [10.168, 6.03, 18.782], [5.374, 9.61, 20.853], [9.923, 8.974, 15.121], [9.215, 4.267, 18.902], [6.207, 4.364, 19.139], [0.131, 6.109, 20.863], [2.084, 1.939, 11.975], [0.166, 0.859, 22.816], [7.898, 9.611, 21.06], [4.804, 0.515, 13.059], [0.914, 7.712, 12.346], [1.689, 10.246, 13.92], [9.262, 1.078, 15.742], [9.391, 0.888, 18.52], [6.842, 7.76, 12.911], [0.567, 2.884, 12.31], [3.101, 1.473, 15.663], [5.922, 6.17, 16.54], [0.295, 0.291, 14.91], [4.248, 0.584, 18.408], [5.232, 8.885, 14.311], [5.845, 2.592, 11.853]]}, "structure_after_r2SCAN": {"cell_angstrom": [10.5, 10.5, 28.0], "elements": "Si O Si O O Si Si O Si O O O O Si O Si O O O O Si O Si O O Si Si Si O O O O Si O O Si O O O Si O O O Si O Si O O O O O O O Si Si O O O O O O O Si Si Si O Si O O Si O O Hf Hf Hf Hf Hf O O O Hf Hf O Hf Hf O O O O O O Hf O O O O O O Hf Hf O Hf O O O O O O Hf O O O Hf O Hf O Hf Hf O O O O O Hf O Hf O O O O O Hf Hf O Hf Hf O O O O O O O O Nd O O O O Nd U O O U O O O", "tags": "1111001010010000000001011110000101010010101000101011001100011111111100112221222221112211211212121111121211121212221211212212121212211221211121221111111111111", "positions_angstrom": [[7.055, 4.762, 8.921], [9.378, 1.12, 12.651], [10.027, 7.889, 11.309], [9.324, 9.256, 11.814], [0.617, 8.298, 5.614], [5.634, 7.336, 8.295], [7.033, 5.5, 15.781], [6.863, 6.361, 8.745], [1.309, 6.6, 13.458], [8.092, 10.269, 7.691], [0.619, 5.64, 5.75], [5.047, 8.013, 9.62], [3.835, 1.949, 5.124], [0.667, 4.243, 6.58], [4.625, 6.351, 7.469], [8.202, 0.136, 6.096], [4.425, 3.103, 7.366], [7.179, 9.641, 5.284], [0.771, 4.534, 8.179], [8.822, 2.155, 8.325], [4.677, 1.736, 8.204], [5.719, 4.108, 9.526], [8.435, 2.931, 6.958], [2.485, 8.721, 9.479], [7.619, 6.719, 14.798], [3.007, 5.472, 11.407], [4.972, 3.177, 10.604], [1.352, 7.004, 6.21], [7.817, 1.752, 5.973], [5.42, 7.312, 5.123], [9.778, 3.491, 6.258], [3.52, 6.989, 11.339], [3.579, 0.453, 5.767], [8.257, 5.563, 16.837], [2.006, 3.444, 6.148], [3.712, 8.388, 10.488], [9.753, 10.49, 5.616], [1.272, 7.04, 7.844], [1.986, 5.268, 12.668], [5.799, 8.831, 5.689], [4.075, 9.573, 11.469], [2.869, 7.014, 5.662], [1.199, 2.55, 14.173], [7.788, 0.97, 8.739], [6.238, 1.427, 8.528], [0.658, 9.84, 6.112], [8.231, 4.513, 9.967], [2.009, 0.063, 5.558], [8.722, 6.891, 11.615], [0.725, 9.852, 7.721], [8.089, 0.568, 10.277], [0.017, 6.141, 14.268], [3.978, 0.544, 7.345], [3.627, 3.347, 5.97], [2.801, 2.658, 14.758], [-0.08, 8.216, 9.762], [5.976, 8.555, 7.282], [4.214, 4.76, 5.371], [7.401, 4.099, 7.481], [4.197, 4.352, 11.54], [9.424, 4.032, 12.408], [4.111, 2.098, 9.721], [8.705, 5.195, 11.385], [0.755, 4.599, 9.741], [8.399, 0.086, 11.812], [2.29, 5.022, 10.055], [1.091, 8.487, 8.686], [7.142, 5.174, 12.188], [4.566, 9.791, 5.206], [4.319, 6.324, 5.866], [7.017, 10.146, 12.55], [10.322, 5.54, 10.634], [6.339, 4.1, 21.194], [8.926, 2.346, 22.293], [3.676, 9.349, 22.285], [1.921, 4.376, 17.332], [8.928, 9.346, 22.29], [7.779, 0.6, 22.718], [4.93, 5.847, 20.71], [2.208, 5.849, 20.905], [1.092, 4.1, 21.196], [5.064, 5.869, 18.5], [0.364, 5.715, 16.947], [9.992, 2.398, 18.678], [8.925, 5.845, 22.292], [4.97, 4.102, 22.669], [0.816, 7.631, 19.128], [0.807, 4.194, 19.088], [-0.28, 7.602, 22.659], [3.227, 5.621, 18.062], [0.796, 9.982, 16.796], [1.092, 7.6, 21.189], [4.097, 8.129, 17.088], [7.778, 4.1, 22.72], [6.474, 9.535, 16.902], [-0.281, 4.095, 22.666], [3.132, 2.777, 18.017], [0.711, 2.465, 17.072], [4.237, 7.325, 15.244], [2.177, 0.985, 17.439], [6.282, 0.608, 19.044], [6.341, 7.594, 21.19], [4.112, 2.677, 13.782], [2.205, 2.352, 20.909], [0.436, 3.07, 10.219], [2.438, 7.221, 14.426], [5.045, 5.999, 13.752], [-0.319, 2.342, 20.71], [4.977, 2.238, 18.55], [7.46, 5.845, 20.899], [6.029, 7.554, 19.082], [4.926, 2.358, 20.709], [6.342, 0.599, 21.191], [2.205, 9.35, 20.897], [-0.125, 9.254, 18.533], [4.968, 0.601, 22.658], [7.368, 0.686, 17.185], [5.142, 9.254, 18.342], [7.779, 7.592, 22.718], [6.065, 2.102, 16.91], [7.455, 2.351, 20.904], [2.529, 7.603, 22.716], [2.762, 4.056, 15.545], [3.676, 2.351, 22.295], [6.805, 4.152, 14.92], [1.09, 0.599, 21.191], [0.985, 0.628, 19.105], [2.529, 0.598, 22.716], [9.249, 7.805, 17.682], [-0.322, 9.35, 20.705], [4.97, 7.6, 22.662], [9.48, 6.948, 15.772], [5.713, 4.173, 13.283], [2.528, 4.103, 22.726], [3.677, 5.85, 22.295], [9.748, 5.721, 18.6], [4.928, 9.345, 20.702], [9.538, 8.794, 14.935], [8.819, 3.94, 18.715], [5.807, 4.096, 18.988], [-0.315, 5.845, 20.712], [1.862, 1.684, 11.874], [-0.281, 0.594, 22.664], [7.452, 9.347, 20.908], [4.85, 0.353, 13.064], [0.82, 7.594, 12.24], [1.27, 10.062, 13.873], [8.803, 0.858, 15.604], [8.998, 0.618, 18.377], [6.679, 7.546, 12.873], [0.455, 2.751, 12.229], [2.883, 1.234, 15.544], [5.625, 5.988, 16.462], [-0.118, 0.139, 14.814], [3.844, 0.338, 18.309], [5.082, 8.736, 14.208], [5.817, 2.514, 11.806]]}, "notes_on_the_results": {"known_limit": "Where our DFT code holds a lanthanide's 4f shell in the core, it uses pslibrary's PAW files with an added f projector. That projector was set by agreement with VASP, so a repeat in VASP isn't wholly independent. "}, "run_times": ["melt and quench of 2 cells with the learned potential PET-MAD, 64 runs (157 atoms): 1,991 to 5,179 s each on 4 vCPUs (AMD EPYC, Intel Xeon).", "r²SCAN relaxation in our DFT code, 126 runs (157 atoms): 367 to 2,082 s each on 16 vCPUs (AMD EPYC, Intel Xeon).", "HSE06 single point in our DFT code, 4 runs (157 atoms): 545 to 947 s each on 16 vCPUs (AMD EPYC)."]}